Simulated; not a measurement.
{"formula": "RbIO2F2", "space_group": "Pca2_1", "property": "Bader charges", "method": {"name": "r²SCAN, with Bader's analysis of the density", "program": "our DFT code", "known_error": "In our tests on over 100 crystals, our DFT code's and VASP's mean charges of an element differed by 0.01 e in the median, and by about 0.3 e at most, in perchlorates, where our DFT code's match a calculation with all the electrons."}, "notes": ["A Bader charge is not an oxidation state: in a salt it's usually smaller, and in an alloy it also counts how the atoms share the space.", "Our own script averages the atoms' charges, and gives any maximum of the density on a bond between two like atoms of a non-metal or metalloid to those atoms.", "The values leave out spin–orbit coupling.", "The remaining notes are on the crystal's structure and ground state.", "The gap of a halide in r²SCAN is typically 25 to 35% too narrow, by our tests.", "With spin–orbit coupling a gap in r²SCAN is usually too narrow, so it needn't be nearer the real one than the gap without."], "values": {"mean_charges_e": {"Rb": 0.92, "I": 2.82, "O": -1.14, "F": -0.73}, "mean_basin_volumes_Å3": {"Rb": 26.5, "I": 15.9, "O": 18.4, "F": 17.0}}, "structure": {"cell": {"a": 8.529, "b": 6.189, "c": 8.615}, "sites": [["Rb", "4a", 0.2096, 0.0343, 0], ["I", "4a", 0.0046, 0.4452, 0.2792], ["O", "4a", 0.034, 0.6335, 0.9747], ["O", "4a", 0.2028, 0.3569, 0.2571], ["F", "4a", 0.0692, 0.852, 0.7052], ["F", "4a", 0.0725, 0.7412, 0.3491]], "relaxed_in": "r²SCAN", "starting_structure": "a calculated one from the Materials Project"}, "ground_state": {"method": "r²SCAN", "program": "our DFT code", "energy_above_hull_meV_per_atom": 0, "magnetic_order": "none"}, "run_times": {"this_property": ["Our DFT code, r²SCAN single point with Bader charges (24 atoms, 90 k-points): 16 s on 16 vCPUs (AMD EPYC)."]}}